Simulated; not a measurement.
{"material": "amorphous Si₅₄N₂₅H₂₁ at 2.555 g/cm³", "nominal_atomic_percent": {"H": 21.0, "N": 25.0, "Si": 54.0}, "how_its_cells_were_made": "Learned potentials (NEPs) cooled 6 melts of about 117 atoms (starting temperature 3000 to 3400 K) at 7.5 to 120 K/ps, at the stated density. Of several coolings of each, the amorphous one of lowest energy was annealed by the learned potential PET-MAD. The amorphous ones were 6 from NEP89. VASP, in r²SCAN+rVV10 without spin, then relaxed each glass's atoms at 0 K. Springs hindered gas molecules from forming while it was hot. The density is an input. So fast a quench leaves far more dangling bonds than a real film has, and the composition may really crystallise or unmix.", "cell": "Number 1 of 6. One cell's values scatter about the glass's.", "atoms_in_the_cell": {"H": 25, "N": 29, "Si": 63}, "structure": {"method": "A learned potential's quench, last relaxed in r²SCAN+rVV10 by our DFT code.", "cubic_cell_side_angstrom": 11.267, "positions_angstrom": {"H": [[7.83, 4.23, 7.64], [10.14, 6.66, 9.36], [10.34, 4.67, 8.68], [7.98, 4.61, 9.5], [8.93, 3.02, 6.17], [10.72, 7.2, 5.17], [10.99, 2.83, 3.14], [7.94, 8.98, 4.62], [0.83, 7.47, 9.16], [5.79, 9.67, 8.37], [11.12, 3.93, 5.7], [0.26, 1.23, 4.72], [1.64, 10.86, 5.07], [3.4, 10.04, 6.53], [10.77, 5.91, 7.13], [3.26, 3.29, 11.18], [8.05, 0.24, 9.07], [3.84, 1.56, 10.21], [3.51, 10.24, 8.93], [3.34, 10.74, 0.05], [2.51, 8.94, 4.1], [8.7, 2.55, 8.74], [3.96, 0.58, 8.27], [0.54, 9.27, 9.53], [0.1, 7.67, 10.73]], "N": [[1.49, 5.79, 5.61], [9.19, 9.49, 9.61], [10.75, 9.9, 0.67], [3.42, 3.76, 2.84], [9.07, 10.69, 2.99], [3.77, 1.47, 1.62], [7.94, 10.1, 0.65], [5.36, 0.61, 5.23], [9.87, 11.01, 7.37], [10.46, 3.04, 10.65], [7.76, 1.93, 2.92], [5.83, 0.5, 0.2], [6.63, 1.64, 7.45], [10.9, 2.32, 7.8], [1.44, 0.12, 7.56], [1.29, 8.6, 6.32], [9.71, 1.02, 1.0], [10.67, 1.35, 5.23], [1.45, 3.52, 9.39], [4.22, 5.14, 5.47], [5.45, 9.15, 0.78], [9.85, 8.24, 7.29], [9.63, 7.9, 3.06], [11.0, 0.41, 9.83], [6.33, 10.82, 2.93], [8.08, 0.31, 5.25], [10.37, 9.77, 5.05], [1.23, 1.76, 0.63], [1.75, 10.83, 2.38]], "Si": [[5.48, 3.88, 10.99], [8.48, 2.17, 1.36], [4.12, 8.63, 1.73], [5.76, 4.26, 5.24], [4.76, 4.31, 8.77], [10.63, 4.25, 2.85], [2.86, 6.22, 10.83], [5.62, 6.51, 8.3], [9.65, 3.97, 0.66], [5.53, 2.93, 7.07], [9.2, 9.27, 3.92], [9.01, 9.58, 7.91], [9.75, 11.26, 5.67], [7.75, 0.36, 3.57], [4.62, 2.98, 1.89], [6.49, 7.22, 3.86], [6.73, 9.53, 7.22], [3.55, 8.88, 9.5], [11.04, 3.45, 9.08], [6.78, 1.88, 11.03], [10.38, 2.75, 6.19], [2.61, 4.43, 5.81], [2.08, 1.25, 2.07], [4.42, 6.76, 6.25], [2.63, 2.72, 4.03], [10.89, 8.43, 5.97], [7.74, 4.87, 10.94], [7.69, 5.71, 7.52], [2.22, 7.07, 8.81], [0.02, 7.59, 2.61], [11.15, 0.65, 8.13], [2.84, 1.22, 7.52], [7.53, 5.72, 5.26], [0.96, 5.83, 3.93], [3.06, 10.02, 3.25], [2.66, 3.47, 8.12], [9.76, 6.64, 7.93], [10.93, 1.46, 11.19], [4.14, 0.7, 0.11], [6.7, 0.35, 6.31], [8.45, 4.8, 3.36], [5.56, 8.63, 5.35], [6.38, 10.47, 1.22], [5.1, 6.19, 0.27], [5.07, 10.59, 4.1], [8.31, 6.93, 2.47], [2.44, 8.44, 0.19], [0.91, 9.5, 1.56], [7.93, 8.93, 10.64], [4.7, 6.57, 2.53], [1.94, 10.21, 6.37], [2.16, 7.1, 6.55], [10.87, 6.7, 0.47], [6.63, 3.27, 3.2], [4.03, 1.68, 5.61], [7.58, 1.62, 8.88], [8.54, 6.91, 0.22], [1.78, 3.26, 11.09], [10.74, 10.0, 10.21], [2.77, 5.35, 2.66], [5.65, 8.25, 10.44], [9.38, 10.68, 1.34], [1.28, 5.18, 0.83]]}}, "density": {"method": "It's an input.", "g_per_cm3": 2.56}, "pressure": {"method": "The static pressure at that density, in r²SCAN+rVV10 by our DFT code.", "known_error": "It was within 1.5 GPa of VASP's in 19 films. It depends on the quench, and isn't a prediction of a deposited film's stress.", "gpa": 6.2}, "thermal_conductivity": {"method": "Calculated by the harmonic theory of Allen and Feldman, in r²SCAN+rVV10 without spin, by our plane-wave PAW DFT code. That relaxed the cell's atoms again at its volume, to 0.003 eV/Å, and found its force constants by perturbation theory, at 500 eV and the k-point (¼, ¼, ¼). They were interpolated to 4×4×4 wavevectors, with the long-ranged forces of the Born charges. A mode's diffusivity sums its couplings to the others by the heat flux, and we gave that sum's delta function a Gaussian's standard deviation of 1.4 meV, which is four spacings of the lower half of the modes. The modes have Bose–Einstein statistics, and the structure is frozen at every temperature. Anharmonicity, the long free paths of sound waves, any electrons' heat and a film's interfaces are left out.", "known_error": "It failed its check, and can read far too low. For 17 films of silicon nitride, silicon and carbon at room temperature, it gave a median 0.7 of the measured value, and 0.4 to 1.0 for eight in ten. It told them apart no better than one constant does. Hydrogenated silicon came out at a third of the measured value, and a bulk diamond-like carbon at under a tenth. Three carbon films read 0.8 to 1.5 at room temperature, and 0.4 to 0.9 at 100 K.", "cautions": ["Some of these results are doubtful; see the notes after them."], "at_300_k_w_per_m_k": 0.781, "along_x_y_and_z_at_300_k_w_per_m_k": [0.804, 0.72, 0.819], "by_temperature_w_per_m_k": {"100 K": 0.392, "150 K": 0.553, "200 K": 0.659, "250 K": 0.73, "300 K": 0.781, "400 K": 0.844, "500 K": 0.881, "600 K": 0.904}, "notes_on_the_results": {"cautions": ["In this cell, halving or doubling the Gaussian changes the value at 100 K by 12%."]}}, "dielectric_response": {"method": "Perturbation theory in r²SCAN+rVV10 by our DFT code, on a shifted 2×2×2 mesh, with the ions' part from the harmonic modes at Γ. One soft mode can dominate that part in a cell.", "known_error": "These weren't checked against measurements, and defect levels in a quenched cell's gap can inflate them. In 16 cells the electronic constant was a median 7% above that of a method in VASP, and the static one 11%.", "electronic_dielectric_constant": 9.21, "static_dielectric_constant": 12.7, "mean_born_charges_e": {"H": -0.5, "N": -3.1, "Si": 1.63}}, "run_times": ["r²SCAN+rVV10 relaxation, perturbation theory with a field and Allen–Feldman sums in our DFT code (117 atoms): 970 s on 16 vCPUs (AMD EPYC)."]}